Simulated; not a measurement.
{"formula": "MoO(PO4)", "space_group": "Pnma", "property": "magnetic ground state among collinear orders", "method": {"name": "r²SCAN+U (U = 2.7 eV on Mo)", "program": "dft", "known_error": "On oxides and halides with a U in our tests, it told rightly whether a magnet has a net moment or is an antiferromagnet in 158 of 184, missed measured ordered moments by 0.3 μB on average, and gave an order to 10 of 11 that really have none. Its competing phases and elements may have used any of our builds. Put on one zero, their energies agreed within 0.13 meV per atom in nine of ten, but about one magnetic run in fifty ended in another state."}, "notes": ["The moments are spins alone, and a site's is that within a sphere whose radius is about 0.4 of its atom's shortest bond. That holds only a third to three quarters of a 4d or 5d ion's spin.", "A label such as O3 counts that element's sites, in the structure's order.", "The gap in r²SCAN+U may be too narrow, but a U on Mo or W can also open a gap in a crystal that is really a metal.", "A U can give moments to a compound with one d electron that really has none, as it does the metal SrVO₃, and VO₂, whose ions really pair."], "caution": "Some of these results are doubtful; see the notes after them.", "structure": {"cell": {"a": 7.632, "b": 6.366, "c": 7.38}, "sites": [["Mo", "4c", 0.1717, 0.25, 0.227], ["P", "4c", 0.3765, 0.25, 0.6204], ["O", "4c", 0.0474, 0.25, 0.9901], ["O", "4c", 0.2182, 0.25, 0.4933], ["O", "4c", 0.3871, 0.25, 0.1719], ["O", "8d", 0.1289, 0.5581, 0.2456]], "relaxed_in": "r²SCAN+U (U = 2.7 eV on Mo)", "starting_structure": "a calculated one from the Alexandria database"}, "values": {"magnetic_order": "antiferromagnetic", "kind_of_order_is_decided_in_this_method": true, "net_moment_μB_per_formula_unit": 0.0, "site_moments_μB": {"Mo": [0.43, -0.43], "O3": [0.08, -0.08]}, "list_of_orders": [{"order": "the ground state's order (spins opposed in none of the Mo–Mo pairs at 3.83 Å, all at 5.02 Å and none at 7.38 Å)", "energy_meV_per_magnetic_atom": -6.6}, {"order": "spins opposed in half of the Mo–Mo pairs at 3.83 Å, half at 5.02 Å and all at 7.38 Å", "energy_meV_per_magnetic_atom": -6.2}, {"order": "spins opposed in all of the Mo–Mo pairs at 3.83 Å, none at 5.02 Å and none at 7.38 Å", "energy_meV_per_magnetic_atom": -5.9}, {"order": "spins opposed in none of the Mo–Mo pairs at 3.83 Å, half at 5.02 Å and none at 7.38 Å", "energy_meV_per_magnetic_atom": -3.7}, {"order": "parallel spins", "energy_meV_per_magnetic_atom": 0}]}, "ground_state": {"method": "r²SCAN+U", "program": "dft", "energy_above_hull_meV_per_atom": 8}, "notes_on_the_results": {"notes": ["By their coarse meshes of k-points, the list's energies can be several meV off.", "The crystal lies 8 meV per atom above another structure of this formula, one from the Materials Project in space group P4/n.", "Spins are parallel out to 3.83 Å, and opposed in all of the Mo–Mo pairs at 5.02 Å and in all at 5.31 Å. The spins form alternating (001) layers, 3.7 Å apart.", "This is the lowest state found from 16 collinear starts. The list's distances and energies, per Mo, are from rougher runs with fewer k-points, on the structure relaxed from parallel spins. With the full k-points, and relaxed only where that promised a gain, this state lies 6.5 meV per Mo below parallel spins. Relaxing this order promised next to no gain, so its structure is the one to which the parallel start relaxed. The list leaves out further states, from −3.7 up.", "The electrons with a U may settle in several states, and this is the lowest that a search found in this cell."]}}